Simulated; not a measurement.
{"formula": "Li2GeF6", "space_group": "P4_2/mnm", "property": "point defect", "of": {"defect": "interstitial F"}, "method": {"name": "r²SCAN supercell at one k-point, searched from several starting structures in PBEsol, relaxed in VASP, given its energies by single points in our DFT code, corrected for its size, and set against HSE06's band edges", "program": "VASP 6.6.1 for the supercells' structures, with our DFT code for their energies, our DFT code for the band edges and the permittivity, and pydefect 0.10.1 for the correction", "known_error": "This sort of defect wasn't checked systematically, but donors' levels deeper than 0.1 eV were 0.4 eV from measured ones on average, and anion vacancies' 0.6 eV; formation energies were 0.5 eV off for Schottky and Frenkel pairs, nearly all in halides, and a like calculation of neutral oxygen vacancies was 0.8 eV off. All those tests but the oxygen vacancies' had VASP's energies for the supercells, and not our DFT code's. The cells weren't relaxed again in our DFT code, which would usually change the energies only slightly. A capture's relaxation and emission peak are more sensitive to that."}, "notes": ["Charges from +1 to −1 were calculated, in a supercell of 90 atoms whose images lie 9.9 Å apart. There, at one mean-value k-point, away from Γ, VASP relaxed nine defect structures with PBEsol, and then, with r²SCAN, the best at each charge that the defect held. A relaxation stops, often at its first step in the second functional, once it is predicted to gain under 4 meV more in the first or 8 meV in the second, and that gain is counted. One that runs out of steps may have up to 50 meV left. The size correction (after Kumagai and Oba) uses a static permittivity of 5.6 to 6.3 by axis.", "The remaining notes are on the crystal's structure and ground state.", "The gap of a halide in r²SCAN is typically 25 to 35% too narrow, by our tests."], "caution": "Some of these results are doubtful; see the notes after them.", "values": {"host_band_gap_eV": 8.81, "stable_charges": [1, 0, -1], "transition_levels": [{"charges": "+1/0", "above_valence_band_eV": 1.41, "below_conduction_band_eV": 7.4}, {"charges": "0/-1", "above_valence_band_eV": 3.32, "below_conduction_band_eV": 5.49}], "formation_energy_with_fermi_level_at_valence_band_top_eV": {"+1": 1.32, "0": 2.73, "-1": 6.05}, "formation_energy_with_fermi_level_in_mid_gap_eV": 1.64, "growth_for_these_energies": {"favours_the_defect": "most", "chemical_potentials_from_elements_at_0_K_eV": {"F": -1.09}, "in_equilibrium_with": ["F₂ gas at 1000 K and 1 bar"]}, "opposite_growth": {"chemical_potentials_from_elements_at_0_K_eV": {"F": -3.51}, "in_equilibrium_with": ["elemental Ge", "solid LiF from the Materials Project"], "adds_to_formation_energy_eV": 2.42}, "unpaired_electrons": {"+1": 0, "0": 1, "-1": 0}, "capture_of_a_carrier": {"charge_before": 0, "captures": "electron", "zero_phonon_line_eV": 5.49, "relaxation_energy_eV": 3.01, "mean_phonon_energy_meV": 61, "huang_rhys_factor": 49.3, "classical_barrier_to_nonradiative_capture_eV": 0.52, "emission_peak_if_radiative_eV": 2.49, "emission_width_at_300_K_eV": 1.11}}, "structure": {"cell": {"a": 4.558, "c": 8.756}, "sites": [["Li", "4e", 0, 0, 0.3384], ["Ge", "2a", 0, 0, 0], ["F", "4f", 0.2805, 0.2805, 0], ["F", "8j", 0.3096, 0.3096, 0.3493]], "relaxed_in": "r²SCAN", "starting_structure": "a calculated one from the Materials Project"}, "ground_state": {"method": "r²SCAN", "program": "our DFT code", "energy_above_hull_meV_per_atom": 0, "magnetic_order": "none"}, "notes_on_the_results": {"notes": ["Aligned by the mean electrostatic potential, HSE06's valence-band top lies 1.16 eV below r²SCAN's, and its conduction-band bottom 0.47 eV above r²SCAN's, whose gap is 7.19 eV with the supercell's settings. Unless it is said below, a deep level stays put while those edges move, so its depth changes by that edge's shift.", "The formation energies and levels are from single points in our DFT code with r²SCAN, at the same k-point, on the structures that VASP relaxed: the perfect cell's and the defect's at charges of +1, 0 and −1. The elements' energies are our DFT code's too, as the chemical potentials are. The structures, the spins, the orbitals that decide which states count and the relaxation that follows a capture are VASP's. So are r²SCAN's own gap and band edges above, and the energy by which the perfect crystal traps a carrier, which therefore compares only roughly with the energies here.", "At a charge of −1, it has 4 Li at 1.93 Å. At a charge of 0, with one unpaired electron and 91% of the atoms' spin on two F, it has 2 F at 1.87 to 2.24 Å and 2 Li at 1.95 to 2.04 Å. At a charge of +1, it has 2 F at 1.66 to 1.72 Å and 1 Li at 1.96 Å.", "From its element at 0 K, whatever else that would form, it costs 1.09 eV less.", "At a charge of 0 the defect can capture an electron from the conduction-band bottom, which frees 5.49 eV. The atoms then move, by 5.7 amu^½ Å in mass-weighted distance, and give 3.01 eV to phonons, so the emission peaks at 2.49 eV. Of that relaxation, 0.72 eV is the correction for the cell's size, mostly for the ions' polarisation beyond it. The motion and its forces are only those within the cell. By the forces that set off that motion, the phonons' mean energy is 61 meV, and so the Huang–Rhys factor is 49. That makes the band 1.01 eV wide at half its height in the cold, and 1.11 eV at 300 K. The two states' parabolas cross 0.52 eV up, which is the classical barrier to capture without light. Any error in HSE06's gap passes into these energies. Stiff modes rule the phonons' mean energy, so the Huang–Rhys factor is a lower bound. The electron is taken from its band's edge, though by this method it first traps itself in this crystal, by 1.80 eV, which would lower the zero-phonon line by as much. In our tests in GaN, this method's emission peaks were 0.15 to 0.9 eV too low.", "F₂ is taken as no richer than at 1000 K and 1 bar, and all else is at 0 K. With the Fermi level less than 2.77 eV below the conduction-band bottom its energy is below zero, so it would form until it had pushed the Fermi level back.", "By this method, the last hole at a charge of +1 is bound hardly more deeply, if at all, than one that traps itself in the perfect crystal, which gains 1.67 eV with its self-interaction avoided. So it may belong or pass to the host, and that charge may not be stable. Each charge's spin was chosen at a k-point that splits degenerate levels, and in PBEsol unless another came close there, so a higher one may be the true one. Only its likeliest places were calculated, so a lower one may have been missed. Only the nearest neighbours are listed, so longer bonds may be left out. HSE06 often makes so wide a gap too narrow, by a few tenths of an eV or, in the widest, by over 2 eV, so levels may lie further from one edge or both than is given, and one just inside the true gap may be missed. The edges' error also passes into the formation energies of charged states, and of those with a shallow or localised carrier."]}, "run_times": {"this_property": ["Our DFT code, r²SCAN single point (18 atoms, 75 k-points): 6 s on 4 vCPUs (AMD EPYC).", "Our DFT code, HSE06 single point with band energies (18 atoms, 32 k-points, bands at 1 k-point): 19 s on 16 vCPUs (Intel Xeon).", "Our DFT code, r²SCAN single point with band energies (18 atoms, 128 k-points, bands at 4 k-points): 16 s on 4 vCPUs (Intel Xeon).", "Our DFT code, r²SCAN DFPT Γ-point phonons, permittivity and Born charges with their ground state (18 atoms, 75 k-points, further k-points of its own for the field's response): 36 s on 16 vCPUs (AMD EPYC).", "pydefect, finite-size charge corrections, 11 runs: 2 to 4 s each on 4 vCPUs, summing to 24 s.", "Our DFT code, r²SCAN single point, 4 runs (1 k-point): from 39 s (90 atoms) to 1.7 min (91 atoms, spin-polarised) on 4 vCPUs (Intel Xeon), summing to 3.9 min.", "Its runs, timed or not, include those on the perfect crystal, and any on an element, but not those behind its hull of competing phases."]}}